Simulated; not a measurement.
{"material": "amorphous Ti₈₀Nb₁₄Pb₆ oxide", "nominal_atomic_percent": {"Nb": 4.65, "O": 66.78, "Pb": 1.99, "Ti": 26.58}, "how_its_cells_were_made": "The learned potential PET-MAD-S 1.6 cooled 6 melts of about 100 atoms (starting temperature 2800 to 3100 K) at 61 to 69 K/ps, with its pressure corrected to DFT's, to 45% of their starting temperature, and then to 300 K in a few ps. VASP, in r²SCAN+rVV10 without spin, then relaxed each glass's atoms and volume at 0 K. Springs kept the hot anions from pairing. So fast a quench leaves more disorder than a real glass has, and the composition may really crystallise or unmix.", "cell": "Number 6 of 6. One cell's values scatter about the glass's.", "atoms_in_the_cell": {"Nb": 4, "O": 66, "Pb": 2, "Ti": 27}, "structure": {"method": "A learned potential's quench, last relaxed in r²SCAN+rVV10 by our DFT code.", "cubic_cell_side_angstrom": 10.428, "positions_angstrom": {"Nb": [[5.37, 7.58, 2.45], [5.16, 4.12, 6.76], [3.77, 7.91, 5.9], [7.7, 5.73, 10.13]], "O": [[3.92, 2.18, 5.86], [10.21, 3.39, 2.93], [7.16, 1.31, 8.47], [9.65, 3.59, 6.79], [4.8, 8.81, 9.07], [3.16, 6.22, 9.98], [2.97, 6.66, 4.79], [1.2, 8.04, 0.51], [9.88, 1.83, 0.78], [10.38, 5.83, 5.68], [1.8, 7.9, 2.91], [2.37, 10.41, 9.14], [1.14, 2.62, 5.33], [8.94, 2.65, 9.02], [8.67, 7.69, 10.37], [9.09, 0.83, 6.61], [6.72, 6.84, 8.74], [0.75, 0.66, 2.95], [2.0, 2.31, 0.73], [1.5, 4.77, 4.29], [8.47, 5.25, 1.43], [7.44, 7.72, 2.53], [4.93, 4.24, 4.71], [5.47, 7.57, 6.48], [8.09, 0.5, 1.85], [4.99, 3.0, 8.2], [6.2, 3.13, 2.68], [6.56, 4.25, 9.91], [4.35, 0.96, 1.43], [9.99, 6.23, 3.14], [3.94, 8.32, 1.06], [0.23, 8.84, 8.0], [0.82, 5.61, 8.07], [4.88, 0.81, 9.44], [0.84, 2.04, 8.57], [1.68, 5.35, 1.65], [6.77, 2.75, 6.14], [3.22, 3.09, 3.11], [6.71, 1.89, 0.53], [4.64, 5.6, 8.12], [5.93, 6.68, 0.57], [2.14, 10.35, 1.1], [4.86, 8.34, 4.02], [0.31, 4.19, 0.1], [2.33, 3.92, 9.02], [5.79, 0.06, 6.53], [5.96, 0.96, 3.98], [6.74, 5.18, 6.71], [8.5, 1.83, 4.09], [3.27, 0.44, 3.81], [8.29, 4.43, 4.38], [0.78, 8.11, 5.46], [3.16, 4.53, 6.52], [7.55, 9.05, 7.54], [3.35, 9.72, 6.05], [4.0, 6.12, 2.35], [2.58, 7.29, 7.35], [8.97, 5.1, 9.06], [7.9, 7.17, 5.09], [7.48, 9.82, 9.93], [6.24, 5.78, 3.13], [4.27, 3.78, 0.73], [9.0, 7.14, 7.6], [9.82, 10.37, 9.74], [9.59, 8.99, 2.2], [6.1, 9.47, 1.72]], "Pb": [[7.76, 9.88, 5.24], [1.1, 0.38, 6.74]], "Ti": [[6.12, 10.2, 8.33], [8.33, 1.21, 10.15], [8.94, 8.76, 8.82], [8.0, 8.99, 1.27], [3.75, 10.04, 10.28], [0.07, 3.89, 8.71], [10.22, 4.1, 5.05], [6.11, 0.87, 2.1], [4.98, 6.99, 9.5], [7.24, 6.92, 6.86], [0.91, 9.16, 1.98], [2.72, 1.32, 2.4], [8.07, 6.22, 3.57], [1.15, 6.71, 4.32], [4.85, 4.43, 2.87], [1.03, 1.0, 10.01], [2.4, 4.05, 0.38], [7.12, 2.95, 4.3], [4.48, 0.63, 5.25], [0.37, 7.22, 7.1], [2.53, 7.02, 1.18], [9.68, 1.57, 2.57], [10.25, 4.83, 1.82], [2.66, 3.47, 4.93], [8.31, 2.26, 7.26], [5.4, 2.84, 10.01], [2.74, 5.52, 8.1]]}}, "density": {"method": "The volume that VASP's r²SCAN+rVV10 gave after the learned potential's quench.", "known_error": "It was 4% from the measured density (root mean square) in 45 oxide glasses and dense films.", "g_per_cm3": 4.59}, "thermal_conductivity": {"method": "Calculated by the harmonic theory of Allen and Feldman, in r²SCAN+rVV10 without spin, by our plane-wave PAW DFT code. That relaxed the cell's atoms again at its volume, to 0.003 eV/Å, and found its force constants by perturbation theory, at 500 eV and Γ. They were interpolated to 4×4×4 wavevectors, with the long-ranged forces of the Born charges. A mode's diffusivity sums its couplings to the others by the heat flux, and we gave that sum's delta function a Gaussian's standard deviation of 1.2 meV, which is four spacings of the lower half of the modes. The modes have Bose–Einstein statistics, and the structure is frozen at every temperature. Anharmonicity, the long free paths of sound waves, any electrons' heat and a film's interfaces are left out.", "known_error": "It usually reads low, and it failed its check on films. For about 55 bulk oxide glasses at room temperature, it gave a median 0.8 of the measured value, and 0.65 to 1.1 for eight in ten. About a quarter of those were measured as diffusivities, which we multiplied by our own heat capacities. For 19 oxide and nitride films the median was 0.8 too, but that range was 0.5 to 1.6, and it predicted the changes between one laboratory's films no better than assuming none. In–Zn and In–Ga–Zn oxides read 0.45 to 0.75, and no oxide of Hf or Zr could be checked. Other temperatures are nearly unchecked, and the cold values can be much lower still, as Si₃N₄'s was at 100 K.", "at_300_k_w_per_m_k": 1.14, "along_x_y_and_z_at_300_k_w_per_m_k": [1.22, 1.08, 1.12], "by_temperature_w_per_m_k": {"100 K": 0.49, "150 K": 0.737, "200 K": 0.918, "250 K": 1.05, "300 K": 1.14, "400 K": 1.25, "500 K": 1.31, "600 K": 1.35}}, "dielectric_response": {"method": "Perturbation theory in r²SCAN+rVV10 by our DFT code, on a shifted 2×2×2 mesh, with the ions' part from the harmonic modes at Γ. One soft mode can dominate that part in a cell.", "known_error": "These weren't themselves checked against measurements. In 356 oxide cells both constants were a median 2% above those of a method in VASP, whose static constant erred by about 25% against measured oxides. That one was 1.6 to 1.8 times too high for five of nine films with much La or Zr, and only 0.4 to 0.6 of the four highest measured constants, those of Nb₂O₅, SrTa₂O₆, LaLuO₃ and a bismuth borate.", "electronic_dielectric_constant": 5.75, "static_dielectric_constant": 31.9, "mean_born_charges_e": {"Nb": 6.41, "O": -2.68, "Pb": 3.55, "Ti": 5.34}}, "run_times": ["r²SCAN+rVV10 relaxation, perturbation theory with a field and Allen–Feldman sums in our DFT code (99 atoms): 515 s on 16 vCPUs (AMD EPYC)."]}